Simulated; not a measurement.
{"formula": "AgSbSeS", "space_group": "R3m", "property": "relaxed structure and formation energy", "method": {"name": "r²SCAN+rVV10", "program": "dft"}, "notes": ["A learned potential took the relaxation's first steps, and DFT finished it. No distortion of lower symmetry was looked for, except any that an order of spins or orbitals brings, so the crystal may be unstable against one.", "The values with spin–orbit coupling rest on a further run, with no atom moved. All the others leave it out.", "The hull is built from a list of measured and predicted phases of these elements, in the same method. Most of those were relaxed by a learned potential and then loosely by DFT, which in a few left the potential's cell as it was.", "In our tests the cohesive energies of 22 transition metals missed by 0.4 eV per atom on average, and a compound carries its elements' errors in proportion.", "The formation energy is relative to fcc Ag, rhombohedral Sb, trigonal Se and orthorhombic S₈.", "r²SCAN+rVV10 puts Cu's and Ag's filled d levels too high, so such a compound's gap is typically 0.6 to 1.1 eV too narrow, and can close.", "With spin–orbit coupling a gap in r²SCAN+rVV10 is usually too narrow, so it needn't be nearer the real one than the gap without."], "caution": "Some of these results are doubtful; see the notes after them.", "structure": {"cell": {"a": 4.585, "c": 17.434}, "sites": [["Ag", "3a", 0, 0, 0], ["Sb", "3a", 0, 0, 0.4993], ["Se", "3a", 0, 0, 0.3542], ["S", "3a", 0, 0, 0.8477]], "relaxed_in": "r²SCAN+rVV10", "before_relaxation": {"source": "a calculated one from the Alexandria database", "space_group": "R3m", "cell": {"a": 4.621, "c": 18.229}, "sites": [["Ag", "3a", 0, 0, 0], ["Sb", "3a", 0, 0, 0.5001], ["Se", "3a", 0, 0, 0.3597], ["S", "3a", 0, 0, 0.8535]]}}, "values": {"formation_energy_eV_per_atom": -0.121, "energy_above_hull_meV_per_atom": 124, "cohesive_energy_eV_per_atom": 3.06, "band_gap_eV": 1.32, "gap_is_direct": false, "least_direct_gap_eV": 1.38, "density_g_per_cm3": 5.35, "volume_Å3_per_atom": 26.45, "magnetic_order": "none", "formation_energy_with_spin_orbit_eV_per_atom": -0.116, "band_gap_with_spin_orbit_eV": 1.17, "least_direct_gap_with_spin_orbit_eV": 1.21, "dimensions_of_bonding": 3, "is_polar": true, "nearest_neighbours_Å": {"Sb–Se": 2.53, "Ag–S": 2.65}, "neighbours": {"Ag": "1 S at 2.65 Å and 3 Se at 2.67 Å [AgSSe₃, with angles of 98 and 118°]", "Sb": "1 Se at 2.53 Å and 3 S at 2.66 Å [SbSeS₃, with angles of 96 and 119°]", "Se": "1 Sb at 2.53 Å and 3 Ag at 2.67 Å", "S": "1 Ag at 2.65 Å and 3 Sb at 2.66 Å"}, "shortest_distances_of_other_pairs_Å": {"Ag–Sb": 3.92}, "lowest_mixture_of_other_formulas": [{"formula": "AgSbS2", "space_group": "C2/c", "share_of_atoms": 0.5, "formation_energy_eV_per_atom": -0.26, "structure_is_from": "the Materials Project"}, {"formula": "AgSbSe2", "space_group": "C2/c", "share_of_atoms": 0.5, "formation_energy_eV_per_atom": -0.231, "structure_is_by_analogy": true}], "energy_above_that_mixture_meV_per_atom": 124}, "notes_on_the_results": {"notes": ["In a separate calculation of its elastic constants at 0 K, a strain lowered the structure's energy, so it came out mechanically unstable. These values are for it undistorted.", "Through its 3 Se and 1 S, Ag shares corners with 6 Ag (Ag–Se–Ag 118°) and 6 Sb. Through its 1 Se and 3 S, Sb shares corners with 6 Ag and 6 Sb (Sb–S–Sb 119°).", "Another structure of this formula, one from the Materials Project in space group P4/mmm, lies 33 meV per atom below the crystal. That structure has a formation energy of −0.154 eV per atom and 21.8 Å³ per atom, and is listed with 4 atoms in its primitive cell. On its own mesh of k-points, that structure's gap is zero in r²SCAN+rVV10.", "No moments survive from a start with parallel spins.", "The band gap is indirect, from a point near k = (0.33, 0.33, 0) to a point near k = (0.09, 0.09, 0). The least direct gap lies at Γ. Here k is in the reciprocal axes of the conventional cell."], "on_the_method": {"known_error": "On compounds with a large volume per atom in our tests, it missed measured formation enthalpies by 0.06 eV per atom and volumes by 1.7% on average. Its competing phases and elements may have used any of our builds. Put on one zero, their energies agreed within 0.13 meV per atom in nine of ten, but about one magnetic run in fifty ended in another state."}}, "run_times": {"relaxation_and_ground_state": ["The learned potential PET-MAD, first guess at the structure, which DFT may not use (4 atoms): 9 s on 4 vCPUs (AMD EPYC).", "r²SCAN+rVV10 single point, 3 runs (4 atoms): from 7 s (108 k-points, spin-polarised) to 8 s (432 k-points) on 4 vCPUs (AMD EPYC), summing to 22 s.", "r²SCAN+rVV10 relaxation (4 atoms, 108 k-points, 6 steps): 11 s on 4 vCPUs (AMD EPYC).", "r²SCAN+rVV10 single point with band energies, 2 runs (4 atoms, 108 k-points): 8 s (bands at 45 k-points) and 10 s (bands at 92 k-points) on 4 vCPUs (AMD EPYC).", "r²SCAN+rVV10+SOC single point with band energies (4 atoms, 108 k-points, bands at 10 k-points): 12 s on 4 vCPUs (AMD EPYC).", "r²SCAN+rVV10+SOC single point with band energies (4 atoms, 108 k-points, with a search for the band edges over many further k-points): 8 s on 16 vCPUs (AMD EPYC).", "Together these used 6.9 vCPU-minutes."]}}